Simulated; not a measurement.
{"material": "amorphous Dy₀.₆Al₀.₄O₀.₉₁N₀.₃₉ on monolayer MoSe₂", "family": "amorphous insulators on monolayer channels", "design": {"channel": "MoSe2", "host": "Dy", "guest": "Al", "share": 0.4, "nitrogen": 0.3}, "what": "one periodic stack of amorphous Dy₀.₆Al₀.₄O₀.₉₁N₀.₃₉ and monolayer MoSe₂, with two interfaces", "formula": "Al23Dy34Mo12H8N23O55Se24", "method": "A stack is periodic, with one perfect trigonal prismatic sheet of 12 formula units between the two faces of a film of the insulator. The film was melted and quenched alone by the learned potential PET-MAD, with every mass set to 25 u, and four hydrogens on each face, which extra anions balance (two H₂O in an oxide). Restraints kept it within 21 Å, the anions apart, and each hydrogen on an anion near its face. That potential, with D3's dispersion, laid the sheet on the film and set the stack's height. Then r²SCAN+rVV10 relaxed its atoms for up to about eight steps at Γ, and r²SCAN at one other k-point lined up the sheet and the film's middle by the potentials at their atoms. The insulator's edges are medians over 6 cells of the glass alone, which PET-MAD quenched and r²SCAN relaxed. They are from PBE0 with 1/ε∞ of exact exchange, in one snapshot of PET-MAD's zero-point and 300 K vibrations. The sheet is cut from the 2H crystal, as r²SCAN+rVV10 relaxes that. Its edges are the free sheet's in HSE06, each moved as spin–orbit coupling moves r²SCAN's. The code is our DFT code, but for the crystal, the spin–orbit shifts and the glass's ε∞, which are VASP's.", "check_against_measurements": {"summary": "This method failed its check, against 20 barriers for holes by photoemission on MoS₂ and WS₂ of one or more layers. A change of insulator was 1.31 eV off (root mean square), where 0.5 was allowed and predicting no change gives 1.28. The values were 1.0 eV off, and the worst, one each of TiO₂ and ZnO, 2.5 eV. Three changes of channel on silica were 0.95 eV off, against 0.57. Six conduction edges by internal photoemission were from 0.4 eV too low to 1.4 eV too high. These figures are from before hydrogen was tethered to the anions in the melt. The channel's gap, which the barrier for electrons subtracts, is unchecked, as are the density, the permittivity and the bonds.", "properties": {}}, "known_limit": "Where our DFT code holds a lanthanide's 4f shell in the core, it uses pslibrary's PAW files with an added f projector. That projector was set by agreement with VASP, so a repeat in VASP isn't wholly independent.", "caveats": ["The barriers rest on the dipoles of the film's faces, which the potential and the assumed amount of hydrogen set, and the standard errors leave that out. The potential feels no long-range field, and nothing keeps a film unpolarised. So a stack's barriers are for the film's middle, between faces whose own can differ by 2 eV. An insulator that is grown on a sheet may meet it quite differently, and its screening of the sheet's gap isn't included.", "A stack has a gap if r²SCAN gives it over 0.3 eV at its one k-point. The others are averaged in, and the mean is unsound if they are the majority.", "The learned potential treated Dy as Y. DFT has Dy with its 4f shell in the core, so the edges leave out any 4f levels.", "By our own rule, a cell is partly crystallised if its cations' strongest Bragg peak is over half a perfect crystal's. Glassy ones have 0.15 to 0.4 of it, and some lie between.", "The hybrid's gaps of these glasses can miss those of real films by about 2 eV either way. Silica's is 9.9 eV against a measured 8.9 (Afanas'ev and Stesmans, 2000).", "The quick quench leaves defects in some films, such as molecules of water, or silicon with under four anions."], "this_stack": {"electron_barrier_ev": 2.159, "hole_barrier_ev": 0.147, "r2scan_gap_at_one_k_point_ev": 0.948}, "mean_of_all_stacks": {"electron_barrier_ev": 2.353, "hole_barrier_ev": -0.049, "percent_with_a_gap": 68.75}, "partly_crystallised": false, "strongest_bragg_peak_of_the_cations": 0.205, "closest_pair_across_without_hydrogen": {"atoms": "Se–O", "angstrom": 2.74}, "hydrogens_on_no_anion": 0, "oxygens_with_two_or_more_hydrogens": 0, "quench_ps": 14.7, "structure_from_learned_potential": {"lattice_angstrom": [[11.46, 0.0, 0.0], [-5.73, 9.924, 0.0], [0.0, 0.0, 26.758]], "sites_fractional": [["Mo", 0.1616, 0.6808, 0.0536], ["Se", 0.828, 0.3471, 0.9912], ["Se", 0.8284, 0.3458, 0.1157], ["Mo", 0.3279, 0.0139, 0.0531], ["Se", 0.9942, 0.681, 0.9925], ["Se", 0.9953, 0.6812, 0.1158], ["Mo", 0.1617, 0.1807, 0.0535], ["Se", 0.8276, 0.8466, 0.9925], ["Se", 0.8285, 0.8482, 0.1159], ["Mo", 0.3262, 0.5135, 0.054], ["Se", 0.9951, 0.1799, 0.9914], ["Se", 0.9955, 0.181, 0.1154], ["Mo", 0.4942, 0.8487, 0.0539], ["Se", 0.1615, 0.5142, 0.9917], ["Se", 0.1596, 0.5131, 0.1155], ["Mo", 0.4951, 0.3478, 0.0539], ["Se", 0.1607, 0.0134, 0.9915], ["Se", 0.1624, 0.0149, 0.1156], ["Mo", 0.6621, 0.6808, 0.0544], ["Se", 0.3291, 0.3487, 0.9918], ["Se", 0.328, 0.3476, 0.1155], ["Mo", 0.829, 0.0147, 0.0536], ["Se", 0.4941, 0.6817, 0.9937], ["Se", 0.4936, 0.6805, 0.1153], ["Mo", 0.662, 0.1814, 0.0529], ["Se", 0.3287, 0.8473, 0.991], ["Se", 0.3277, 0.8478, 0.1155], ["Mo", 0.8291, 0.5129, 0.0545], ["Se", 0.4945, 0.1816, 0.9912], ["Se", 0.4954, 0.1818, 0.1143], ["Mo", 0.9953, 0.8482, 0.0542], ["Se", 0.6634, 0.5135, 0.9938], ["Se", 0.6621, 0.514, 0.1163], ["Mo", 0.9946, 0.3464, 0.0533], ["Se", 0.6615, 0.0137, 0.9913], ["Se", 0.6624, 0.0166, 0.1147], ["Dy", 0.6271, 0.1478, 0.39], ["N", 0.4908, 0.0806, 0.323], ["O", 0.6382, 0.6435, 0.7268], ["Dy", 0.1262, 0.9991, 0.6471], ["O", 0.0059, 0.0549, 0.4785], ["O", 0.2044, 0.9822, 0.8456], ["Al", 0.7811, 0.9503, 0.2479], ["Al", 0.0855, 0.0681, 0.265], ["O", 0.5421, 0.3921, 0.3112], ["N", 0.8363, 0.1733, 0.3765], ["O", 0.5315, 0.0921, 0.8634], ["O", 0.32, 0.1642, 0.7433], ["O", 0.8028, 0.1232, 0.2379], ["O", 0.4691, 0.6178, 0.337], ["O", 0.6722, 0.234, 0.6723], ["Al", 0.2766, 0.2792, 0.7182], ["Dy", 0.0864, 0.2207, 0.5327], ["O", 0.6162, 0.4949, 0.507], ["Al", 0.7971, 0.1794, 0.5633], ["N", 0.6229, 0.0507, 0.572], ["Al", 0.6321, 0.765, 0.3509], ["Al", 0.4581, 0.458, 0.3448], ["O", 0.9163, 0.143, 0.5974], ["O", 0.4515, 0.0528, 0.2231], ["O", 0.8646, 0.4593, 0.3117], ["O", 0.874, 0.6751, 0.5667], ["Dy", 0.4947, 0.9234, 0.2758], ["N", 0.033, 0.5403, 0.4955], ["O", 0.816, 0.7609, 0.833], ["Dy", 0.7972, 0.0142, 0.4596], ["N", 0.7283, 0.6858, 0.3749], ["Dy", 0.1592, 0.1685, 0.417], ["O", 0.1565, 0.0824, 0.573], ["Dy", 0.2601, 0.5176, 0.3816], ["Dy", 0.7294, 0.8516, 0.6971], ["O", 0.5881, 0.0225, 0.4563], ["O", 0.0962, 0.563, 0.3896], ["Dy", 0.0847, 0.6158, 0.3134], ["O", 0.3768, 0.6492, 0.4444], ["Al", 0.17, 0.3159, 0.2939], ["N", 0.3244, 0.1141, 0.4141], ["O", 0.3561, 0.7041, 0.5987], ["Dy", 0.5824, 0.8166, 0.5727], ["N", 0.945, 0.4993, 0.8721], ["O", 0.6294, 0.3548, 0.8137], ["Dy", 0.8165, 0.5097, 0.5114], ["O", 0.8928, 0.7123, 0.4546], ["Al", 0.9906, 0.4079, 0.5426], ["Dy", 0.8921, 0.2875, 0.2995], ["O", 0.4399, 0.8332, 0.5123], ["Al", 0.3029, 0.9992, 0.4655], ["Dy", 0.3474, 0.8049, 0.6618], ["N", 0.8257, 0.361, 0.574], ["O", 0.2935, 0.7902, 0.3069], ["Dy", 0.7341, 0.2701, 0.8547], ["Dy", 0.0987, 0.6305, 0.8092], ["N", 0.3361, 0.0052, 0.6528], ["O", 0.6724, 0.8959, 0.8609], ["Dy", 0.7111, 0.5713, 0.7894], ["Dy", 0.4858, 0.8993, 0.8244], ["Dy", 0.9484, 0.8612, 0.517], ["O", 0.2811, 0.344, 0.345], ["Al", 0.7762, 0.0012, 0.8113], ["Dy", 0.7247, 0.487, 0.36], ["N", 0.2232, 0.2401, 0.2434], ["O", 0.4949, 0.4554, 0.4088], ["O", 0.5453, 0.6042, 0.82], ["N", 0.4435, 0.0088, 0.762], ["O", 0.0406, 0.7785, 0.3679], ["Al", 0.9024, 0.7965, 0.3921], ["O", 0.9456, 0.6827, 0.7709], ["Al", 0.3215, 0.0187, 0.7209], ["O", 0.4496, 0.3203, 0.5821], ["O", 0.1261, 0.184, 0.6784], ["N", 0.71, 0.3553, 0.427], ["Al", 0.4628, 0.8337, 0.4437], ["O", 0.9433, 0.0385, 0.7977], ["Al", 0.3206, 0.1785, 0.5453], ["Dy", 0.0146, 0.8999, 0.8008], ["Dy", 0.9497, 0.3579, 0.4321], ["O", 0.9342, 0.9584, 0.2365], ["O", 0.3236, 0.8677, 0.4293], ["Dy", 0.6046, 0.6558, 0.4549], ["N", 0.6174, 0.6346, 0.6158], ["Al", 0.0029, 0.739, 0.7065], ["O", 0.6197, 0.857, 0.2185], ["N", 0.1459, 0.4229, 0.5695], ["N", 0.4055, 0.4294, 0.6892], ["Dy", 0.0911, 0.7117, 0.4424], ["Al", 0.519, 0.0155, 0.5175], ["Dy", 0.4286, 0.1601, 0.8144], ["O", 0.7325, 0.5192, 0.6637], ["Dy", 0.2752, 0.9491, 0.3526], ["O", 0.2254, 0.3423, 0.7695], ["Al", 0.8001, 0.6742, 0.624], ["N", 0.7148, 0.9192, 0.3118], ["O", 0.5713, 0.8828, 0.6654], ["N", 0.9159, 0.8141, 0.6667], ["O", 0.2847, 0.2563, 0.4953], ["O", 0.021, 0.1478, 0.3108], ["N", 0.4181, 0.1011, 0.519], ["Al", 0.9788, 0.1918, 0.6569], ["Al", 0.537, 0.5001, 0.5628], ["O", 0.2867, 0.5978, 0.6966], ["N", 0.8983, 0.2308, 0.5038], ["O", 0.1441, 0.8889, 0.4895], ["N", 0.1102, 0.4349, 0.3006], ["Dy", 0.6523, 0.0804, 0.7233], ["O", 0.3138, 0.6994, 0.8099], ["Dy", 0.3891, 0.5576, 0.7632], ["O", 0.0125, 0.3519, 0.6801], ["Dy", 0.2749, 0.61, 0.5199], ["Al", 0.1106, 0.5197, 0.705], ["Dy", 0.9977, 0.2441, 0.7639], ["O", 0.6032, 0.8342, 0.4094], ["Dy", 0.3185, 0.5034, 0.6242], ["N", 0.7902, 0.1679, 0.8], ["Al", 0.8668, 0.0422, 0.3474], ["Al", 0.5812, 0.5303, 0.6745], ["O", 0.1391, 0.9038, 0.7297], ["O", 0.137, 0.3475, 0.4314], ["O", 0.8576, 0.0881, 0.7016], ["O", 0.0637, 0.4659, 0.7679], ["Dy", 0.8535, 0.4233, 0.6524], ["N", 0.0556, 0.6284, 0.6795], ["O", 0.6346, 0.6489, 0.9146], ["O", 0.9339, 0.9683, 0.3891], ["N", 0.7288, 0.8355, 0.5093], ["Dy", 0.491, 0.3038, 0.4566], ["O", 0.2022, 0.0335, 0.2955], ["Dy", 0.5289, 0.1658, 0.6113], ["O", 0.6493, 0.9005, 0.7656], ["O", 0.434, 0.5642, 0.5425], ["Dy", 0.4123, 0.1909, 0.2727], ["Al", 0.6629, 0.737, 0.8595], ["H", 0.4276, 0.0326, 0.1884], ["H", 0.2229, 0.2737, 0.2082], ["H", 0.7955, 0.1423, 0.2033], ["H", 0.5964, 0.8093, 0.1872], ["H", 0.9109, 0.554, 0.8912], ["H", 0.5533, 0.5634, 0.9122], ["H", 0.9957, 0.4804, 0.8996], ["H", 0.2012, 0.981, 0.8818]]}, "structure_after_r2scan": {"lattice_angstrom": [[11.46, 0.0, 0.0], [-5.73, 9.924, 0.0], [0.0, 0.0, 26.758]], "sites_fractional": [["Mo", 0.1163, 0.6811, 0.0552], ["Se", 0.7829, 0.3474, 0.9925], ["Se", 0.7833, 0.3462, 0.1173], ["Mo", 0.2828, 0.0147, 0.0546], ["Se", 0.9494, 0.6807, 0.9932], ["Se", 0.9504, 0.6818, 0.1176], ["Mo", 0.1169, 0.1812, 0.0546], ["Se", 0.7824, 0.8469, 0.9935], ["Se", 0.7852, 0.8485, 0.1174], ["Mo", 0.2825, 0.5153, 0.0553], ["Se", 0.9495, 0.1805, 0.9926], ["Se", 0.9513, 0.1815, 0.1171], ["Mo", 0.4499, 0.8487, 0.0559], ["Se", 0.1167, 0.515, 0.9929], ["Se", 0.1155, 0.514, 0.1174], ["Mo", 0.4503, 0.3483, 0.0553], ["Se", 0.1162, 0.0141, 0.9925], ["Se", 0.117, 0.0152, 0.1172], ["Mo", 0.6169, 0.6813, 0.056], ["Se", 0.2844, 0.3495, 0.9928], ["Se", 0.2829, 0.3484, 0.1166], ["Mo", 0.7837, 0.0144, 0.0553], ["Se", 0.4501, 0.6827, 0.9944], ["Se", 0.4488, 0.6809, 0.1178], ["Mo", 0.6165, 0.1811, 0.0546], ["Se", 0.2836, 0.8475, 0.993], ["Se", 0.2822, 0.8484, 0.1174], ["Mo", 0.7839, 0.5138, 0.0558], ["Se", 0.4498, 0.1819, 0.9925], ["Se", 0.4495, 0.182, 0.1164], ["Mo", 0.9504, 0.8482, 0.0551], ["Se", 0.6182, 0.5143, 0.9947], ["Se", 0.6169, 0.5139, 0.1181], ["Mo", 0.95, 0.3474, 0.0548], ["Se", 0.6165, 0.0136, 0.993], ["Se", 0.6178, 0.0164, 0.1171], ["Dy", 0.6412, 0.1504, 0.3906], ["N", 0.5016, 0.0803, 0.3242], ["O", 0.6498, 0.6439, 0.7273], ["Dy", 0.1393, 0.0022, 0.6471], ["O", 0.0165, 0.0537, 0.4784], ["O", 0.2209, 0.9898, 0.8452], ["Al", 0.7915, 0.9517, 0.2473], ["Al", 0.0955, 0.0662, 0.2643], ["O", 0.5571, 0.3923, 0.3139], ["N", 0.8482, 0.1728, 0.3761], ["O", 0.5465, 0.0936, 0.8603], ["O", 0.3327, 0.1615, 0.7408], ["O", 0.8046, 0.1203, 0.2387], ["O", 0.4812, 0.6164, 0.3368], ["O", 0.6822, 0.2353, 0.6713], ["Al", 0.291, 0.2784, 0.7175], ["Dy", 0.098, 0.2216, 0.5317], ["O", 0.6284, 0.4945, 0.5066], ["Al", 0.809, 0.1813, 0.5631], ["N", 0.6345, 0.0525, 0.5726], ["Al", 0.6435, 0.7633, 0.3514], ["Al", 0.471, 0.4577, 0.3467], ["O", 0.9278, 0.1406, 0.5957], ["O", 0.4717, 0.0635, 0.2243], ["O", 0.8813, 0.4588, 0.3109], ["O", 0.8848, 0.6729, 0.566], ["Dy", 0.5079, 0.9285, 0.277], ["N", 0.0458, 0.5408, 0.4951], ["O", 0.8251, 0.7543, 0.8404], ["Dy", 0.8105, 0.0151, 0.4596], ["N", 0.7373, 0.6821, 0.3758], ["Dy", 0.1731, 0.1673, 0.4185], ["O", 0.1693, 0.0853, 0.5734], ["Dy", 0.2749, 0.5143, 0.3837], ["Dy", 0.7404, 0.8506, 0.6961], ["O", 0.6011, 0.0251, 0.4567], ["O", 0.1147, 0.5648, 0.3901], ["Dy", 0.1008, 0.6144, 0.3141], ["O", 0.3917, 0.651, 0.4453], ["Al", 0.1829, 0.3136, 0.2946], ["N", 0.3395, 0.1143, 0.4134], ["O", 0.3692, 0.7041, 0.598], ["Dy", 0.5947, 0.8184, 0.5724], ["N", 0.9555, 0.5043, 0.8633], ["O", 0.6384, 0.3537, 0.8115], ["Dy", 0.829, 0.5096, 0.5108], ["O", 0.9077, 0.7136, 0.4553], ["Al", 0.0038, 0.4092, 0.5426], ["Dy", 0.9061, 0.2866, 0.2997], ["O", 0.4542, 0.8354, 0.5126], ["Al", 0.3165, 0.0002, 0.4652], ["Dy", 0.3585, 0.8007, 0.6623], ["N", 0.8406, 0.3636, 0.5745], ["O", 0.3077, 0.793, 0.3057], ["Dy", 0.747, 0.2714, 0.8492], ["Dy", 0.1087, 0.632, 0.7975], ["N", 0.3442, 0.0002, 0.6518], ["O", 0.6871, 0.9028, 0.8593], ["Dy", 0.7199, 0.5726, 0.7906], ["Dy", 0.4975, 0.897, 0.8206], ["Dy", 0.96, 0.8609, 0.5172], ["O", 0.2938, 0.3398, 0.3451], ["Al", 0.7869, 0.0029, 0.809], ["Dy", 0.7446, 0.4904, 0.3586], ["N", 0.2353, 0.2377, 0.2435], ["O", 0.4915, 0.4547, 0.4118], ["O", 0.5574, 0.6076, 0.8202], ["N", 0.4563, 0.0074, 0.76], ["O", 0.0473, 0.7708, 0.3676], ["Al", 0.9119, 0.7932, 0.3929], ["O", 0.9442, 0.6868, 0.7698], ["Al", 0.3301, 0.0134, 0.72], ["O", 0.4595, 0.3218, 0.5812], ["O", 0.1362, 0.1851, 0.6792], ["N", 0.723, 0.3589, 0.4258], ["Al", 0.4762, 0.8358, 0.444], ["O", 0.9504, 0.0313, 0.7961], ["Al", 0.3317, 0.179, 0.5446], ["Dy", 0.0224, 0.8953, 0.8047], ["Dy", 0.9642, 0.3593, 0.432], ["O", 0.9443, 0.9602, 0.2339], ["O", 0.3357, 0.8669, 0.4293], ["Dy", 0.6069, 0.6536, 0.4566], ["N", 0.6285, 0.6344, 0.6158], ["Al", 0.0105, 0.7424, 0.7068], ["O", 0.6349, 0.8653, 0.2127], ["N", 0.1596, 0.4246, 0.57], ["N", 0.4203, 0.4286, 0.6892], ["Dy", 0.1043, 0.7128, 0.4425], ["Al", 0.5325, 0.0174, 0.5177], ["Dy", 0.4395, 0.1584, 0.8119], ["O", 0.7474, 0.5225, 0.6633], ["Dy", 0.2847, 0.9464, 0.353], ["O", 0.2412, 0.3393, 0.7696], ["Al", 0.8122, 0.6748, 0.6229], ["N", 0.7266, 0.9156, 0.3113], ["O", 0.5815, 0.8815, 0.6652], ["N", 0.9298, 0.8162, 0.6645], ["O", 0.2944, 0.2529, 0.494], ["O", 0.0297, 0.1454, 0.3095], ["N", 0.4304, 0.1019, 0.519], ["Al", 0.9888, 0.1892, 0.6551], ["Al", 0.5507, 0.5014, 0.5621], ["O", 0.2982, 0.5912, 0.6937], ["N", 0.9099, 0.2325, 0.5036], ["O", 0.1573, 0.8923, 0.4889], ["N", 0.1245, 0.4335, 0.301], ["Dy", 0.6637, 0.078, 0.72], ["O", 0.3242, 0.7001, 0.8035], ["Dy", 0.3994, 0.5546, 0.7622], ["O", 0.0175, 0.3467, 0.6791], ["Dy", 0.2874, 0.6123, 0.5204], ["Al", 0.1234, 0.5116, 0.7035], ["Dy", 0.013, 0.238, 0.7606], ["O", 0.6151, 0.8359, 0.4091], ["Dy", 0.3363, 0.5037, 0.6225], ["N", 0.804, 0.1692, 0.7954], ["Al", 0.8781, 0.0398, 0.3475], ["Al", 0.5954, 0.5313, 0.6748], ["O", 0.1483, 0.902, 0.7322], ["O", 0.1491, 0.3452, 0.4332], ["O", 0.8671, 0.0828, 0.6993], ["O", 0.0827, 0.4577, 0.7668], ["Dy", 0.8631, 0.4216, 0.6531], ["N", 0.0708, 0.6297, 0.6884], ["O", 0.6018, 0.6613, 0.9168], ["O", 0.9443, 0.9655, 0.3894], ["N", 0.7402, 0.8365, 0.5096], ["Dy", 0.5046, 0.3056, 0.4555], ["O", 0.2112, 0.0313, 0.2962], ["Dy", 0.5361, 0.164, 0.611], ["O", 0.6589, 0.8988, 0.7644], ["O", 0.4509, 0.5687, 0.5406], ["Dy", 0.423, 0.1914, 0.276], ["Al", 0.6711, 0.7414, 0.8605], ["H", 0.4517, 0.0468, 0.1892], ["H", 0.2387, 0.2754, 0.2089], ["H", 0.7838, 0.1369, 0.2055], ["H", 0.5951, 0.7693, 0.2089], ["H", 0.9271, 0.561, 0.8841], ["H", 0.5282, 0.5739, 0.9078], ["H", 0.0103, 0.484, 0.8885], ["H", 0.2266, 0.9857, 0.8811]]}, "definitions": "The barrier for holes is the channel's valence edge less the insulator's, and that for electrons is the insulator's conduction edge less the channel's. By our own rule, the glass's valence edge passes over one filled level for every 20 anions, which in oxides usually puts it 0.2 to 0.7 eV under the highest, and with nitrogen can put it further. Its conduction edge passes over up to as many empty levels that are spread over fewer than ten atoms.", "run_times": ["r²SCAN and HSE06 on the channel in our DFT code, 2 runs (3 to 12 atoms): 10 to 58 s each on 16 vCPUs (AMD EPYC).", "melt, quench and vibrations of the glass with PET-MAD, 6 runs (108 atoms): 2,510 to 3,052 s each on 4 vCPUs (AMD EPYC).", "r²SCAN relaxation of the glass in our DFT code, 6 runs (108 atoms): 122 to 283 s each on 16 vCPUs (AMD EPYC).", "levels of the glass in our DFT code, once with HSE06 and twice with dielectric-dependent PBE0, 6 runs (108 atoms): 215 to 711 s each on 16 vCPUs (AMD EPYC, Intel Xeon).", "melt and quench of the film with PET-MAD, 16 runs (143 atoms): 2,087 to 2,747 s each on 4 vCPUs (AMD EPYC).", "relaxation of the sheet on the film with PET-MAD and D3, 16 runs (179 atoms): 453 to 645 s each on 4 vCPUs (AMD EPYC).", "r²SCAN+rVV10 relaxation of the stack in our DFT code, 16 runs (179 atoms): 103 to 230 s each on 16 vCPUs (AMD EPYC, Intel Xeon)."]}